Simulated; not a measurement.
{"formula": "Ag2Sc2US6", "space_group": "C2/m", "property": "band gap", "method": {"name": "HSE06, without phonons or spin–orbit coupling", "program": "dft", "known_error": "We have no test on such magnets, and in our tests on four magnetic dioxides of actinides HSE06 missed the measured gap by 0.3 eV on average."}, "notes": ["Whether the gap is direct is judged in the zone of the magnetic cell, which is twice as large as the crystal's primitive cell and folds its bands.", "Spin–orbit coupling, which is left out, splits a partly filled f shell, and may change this gap markedly.", "The remaining notes are on the crystal's structure and ground state.", "A partly filled 5f shell has several states in r²SCAN, and a calculation can end in one that is up to 0.1 eV per atom above the lowest, with another gap and another ranking of the magnetic orders. An order of the 5f electrons can distort a crystal far more here than it really does: in our tests it strained a cubic one by 3.5%.", "The ground state's moments on uranium are the spins alone, without the orbital moments that spin–orbit coupling brings. The real moments on uranium, and their order, may be quite different, or they may vanish.", "r²SCAN puts the filled 5f levels of uranium too high and the empty ones too low, so the real gap may be much wider than r²SCAN's.", "r²SCAN can choose the wrong magnetic order, or give one to a crystal that really has none."], "structure": {"cell": {"a": 6.728, "b": 11.523, "c": 6.537, "beta": 86.09}, "sites": [["Ag", "4i", -0.225, 0, 0.0499], ["Sc", "4h", 0, 0.3301, 0.5], ["U", "2c", 0, 0, 0.5], ["S", "4i", 0.3651, 0, 0.2875], ["S", "8j", 0.1608, 0.1718, 0.7171]], "relaxed_in": "r²SCAN", "starting_structure": "a calculated one from the Alexandria database"}, "values": {"band_gap_eV": 2.38, "gap_type": "indirect", "least_direct_gap_eV": 2.5, "band_gap_with_spin_orbit_eV": null}, "ground_state": {"method": "r²SCAN", "program": "dft", "energy_above_hull_meV_per_atom": 21, "band_gap_eV": 0.86, "band_gap_with_spin_orbit_eV": 0.78, "magnetic_order": "antiferromagnetic"}, "notes_on_the_results": {"notes": ["HSE06 with spin–orbit coupling isn't set up here for magnets. The change that the coupling makes in r²SCAN would leave a gap of 2.30 eV, but what it does to this partly filled shell there needn't hold in HSE06."]}, "run_times": {"this_property": ["HSE06 single point with band energies, 2 runs (22 atoms, 18 k-points, bands at 9 k-points, spin-polarised): 13 to 15 min each on 32 vCPUs (Intel Xeon).", "PBEsol+U single point, 2 runs (22 atoms, 9 k-points, spin-polarised): 22 s to 2.9 min each on 4 vCPUs (AMD EPYC).", "PBEsol+U search for the lowest filling of the orbitals (22 atoms, 9 k-points, spin-polarised, light settings): 2.9 min on 4 vCPUs (AMD EPYC).", "Together these used 15 vCPU-hours."]}}